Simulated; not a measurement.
{"formula": "YPdF7", "space_group": "P2_1/c", "property": "relaxed structure and formation energy", "method": {"name": "r²SCAN", "program": "dft", "known_error": "On oxides and halides in our tests, it missed measured formation enthalpies by 0.07 eV per atom and volumes by 1% on average. Its competing phases and elements may have used any of our builds. Put on one zero, their energies agreed within 0.13 meV per atom in nine of ten, but about one magnetic run in fifty ended in another state."}, "notes": ["A learned potential took the relaxation's first steps, and DFT finished it. No distortion of lower symmetry was looked for, except any that an order of spins or orbitals brings, so the crystal may be unstable against one.", "The hull is built from a list of measured and predicted phases of these elements, in the same method. Most of those were relaxed by a learned potential and then loosely by DFT, which in a few left the potential's cell as it was.", "In our tests the cohesive energies of 22 transition metals missed by 0.4 eV per atom on average, and a compound carries its elements' errors in proportion.", "A label such as F1 counts that element's sites, in the structure's order.", "The formation energy is relative to hcp Y (ferromagnetic in r²SCAN, unlike the real metal; the moments lower that metal by about 40 meV per Y atom), fcc Pd (ferromagnetic in r²SCAN, unlike the real metal; the moments lower that metal by about 10 meV per Pd atom) and F₂ molecules.", "Our list of phases has no other structure of this formula, so none was compared.", "In our tests on compounds of Rh, Ir, Pd, Pt or Au with oxygen or a halogen, the gap in r²SCAN was typically 30 to 50% narrower than HSE06's, which may itself be too wide."], "structure": {"cell": {"a": 8.732, "b": 5.404, "c": 11.793, "beta": 117.67}, "sites": [["Y", "4e", 0.1871, 0.2371, 0.264], ["Pd", "4e", 0.272, 0.7412, 0.0427], ["F", "4e", 0.0259, 0.7471, 0.9517], ["F", "4e", 0.0345, 0.5983, 0.7307], ["F", "4e", 0.2563, 0.5581, 0.1759], ["F", "4e", 0.277, 0.0378, 0.1323], ["F", "4e", 0.2746, 0.0626, 0.4601], ["F", "4e", 0.2945, 0.5703, 0.4144], ["F", "4e", 0.4813, 0.2231, 0.3615]], "relaxed_in": "r²SCAN", "before_relaxation": {"source": "a guess, made by putting other elements into another crystal's structure, and relaxing or resizing it with learned potentials", "space_group": "P2_1/c", "cell": {"a": 8.751, "b": 5.416, "c": 11.821, "beta": 117.89}, "sites": [["Y", "4e", 0.1857, 0.2392, 0.2637], ["Pd", "4e", 0.2727, 0.7422, 0.0427], ["F", "4e", 0.0262, 0.7411, 0.95], ["F", "4e", 0.0367, 0.6028, 0.7295], ["F", "4e", 0.2585, 0.5558, 0.1751], ["F", "4e", 0.2753, 0.0366, 0.1329], ["F", "4e", 0.2802, 0.0592, 0.4603], ["F", "4e", 0.2947, 0.5653, 0.4155], ["F", "4e", 0.4806, 0.2277, 0.3587]]}}, "values": {"formation_energy_eV_per_atom": -2.791, "energy_above_hull_meV_per_atom": 0, "cohesive_energy_eV_per_atom": 4.39, "band_gap_eV": 2.36, "gap_is_direct": true, "least_direct_gap_eV": 2.36, "density_g_per_cm3": 4.42, "volume_Å3_per_atom": 13.69, "magnetic_order": "none", "dimensions_of_bonding": 3, "is_polar": false, "nearest_neighbours_Å": {"Pd–F": 1.9, "Y–F": 2.16}, "neighbours": {"Y": "8 F at 2.16 to 2.39 Å", "Pd": "6 F (1 at 1.90 and 5 at 1.91 Å) [PdF₆ octahedron]", "F1, F3, F4, F5, F6 and F7": "1 Pd at 1.90 to 1.91 Å and 1 Y at 2.24 to 2.39 Å", "F2": "2 Y at 2.16 and 2.18 Å (145° apart)"}, "shortest_distances_of_other_pairs_Å": {"Y–Pd": 3.96}, "lowest_mixture_of_other_formulas": [{"formula": "PdF4", "space_group": "I4_1md", "share_of_atoms": 0.556, "formation_energy_eV_per_atom": -1.362, "structure_is_from": "the Materials Project"}, {"formula": "YF3", "space_group": "Pnma", "share_of_atoms": 0.444, "formation_energy_eV_per_atom": -4.486, "structure_is_from": "the Materials Project"}], "energy_above_that_mixture_meV_per_atom": -41}, "notes_on_the_results": {"notes": ["Through its 8 F, Y shares corners with 2 Y and 6 Pd. Through its 6 F, Pd shares corners with 6 Y.", "The relaxed crystal is itself among the listed phases, one built by analogy with a form of YPtF₇.", "No moments survive from a start with parallel spins.", "The band gap is direct, at a point near k = (0.5, 0.43, 0). Here k is in the reciprocal axes of the conventional cell."]}, "run_times": {"relaxation_and_ground_state": ["The learned potential PET-MAD, first guess at the structure, which DFT may not use (36 atoms): 15 s on 4 vCPUs (AMD EPYC).", "r²SCAN single point, 2 runs (36 atoms): 16 s (24 k-points, spin-polarised) and 19 s (96 k-points) on 16 vCPUs (AMD EPYC).", "r²SCAN relaxation (36 atoms, 24 k-points, 6 steps): 17 s on 16 vCPUs (AMD EPYC).", "r²SCAN single point with band energies, 3 runs (36 atoms, 24 k-points): from 15 s (bands at 38 k-points) to 23 s (bands at 73 k-points) on 16 vCPUs (AMD EPYC), summing to 54 s.", "Together these used 29 vCPU-minutes."]}}